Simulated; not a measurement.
{"step": "Ir(EtCp)(CO)2* → Ir(cyclo[C(CHCH3)CHCHCHCH])(CO)2* + H*", "covered_by": "(EtCp)*, 3 in the cell, or 1.9 a nm²", "abbreviations": {"EtCp": "ethylcyclopentadienyl, C7H9"}, "face": "Ir(111)", "about": "Part of a network of reactions for the thermal atomic layer deposition of Ir on itself. The slab was cut from the crystal at rev-vdW-DF2's lattice (a = 3.859 Å), and is 11.1 Å thick, with its lowest 67% of atoms held. In rev-vdW-DF2's tests of this slab with Cl, CO and an adatom, a finer k-mesh than the energies' moved an energy of adsorption by up to 0.02 eV (1.0%), a wider cell (where the site was the same) by 0.05 eV (2.3%), and more held layers by 0.06 eV (2.9%), where the percentages are of those energies' mean size.", "method": "Plane-wave PAW DFT in our DFT code. rev-vdW-DF2 made the structures and vibrations, from starts that learned potentials proposed, and r²SCAN+rVV10, optB88-vdW and RPBE are single points on those structures. optB88-vdW is close kin to rev-vdW-DF2, so their agreement shows little. RPBE has no dispersion, so it binds large fragments too weakly, to the slab and to each other. A star marks what is adsorbed. Energies are electronic, with no zero-point energy unless they say so. PET-MAD ran with D3 dispersion. The slab is Ir150, with its lowest 100 atoms held, in a cell of 1.61 nm² by 30 Å, with a dipole correction. Its k-mesh is 2×2 shifted for structures and 3×3 shifted for energies, which are extrapolated from a Gaussian smearing of 0.2 eV. Each energy had a search for lower electronic states. rev-vdW-DF2's also tested for a magnet, and the other methods have spin only where it found one. In a bond or a structure the slab's atoms are marked (s) and the layer's (l), and z is from the slab's highest atom under the layer alone. Atoms count as bonded within 1.22 times the sum of their covalent radii plus 0.1 Å, and hollows of different stacking aren't told apart. Wavenumbers are with the slab held still, so by the reduced mass the stretch of a bond to one of its atoms is too low, by up to about half where that atom is much the lighter. The layer is held still too, so the stretch of a heavy atom's bond to one of its light atoms can be several times too low. The layer's copies are spectators, and whatever the equation names is added to them. Every structure has that same count, which stay whole on the slab but are arranged anew, and its energy is taken against the layer alone, as its own search arranged it, which needn't be the lowest way. What is added can squeeze the spectators into the rest of a small cell, which can cost more than on a wide face at this coverage. Only a metal atom that is added, bare or in a complex, may bond to spectators, and not if one of its ligands is their like. Any other bond to one counts as another species, and so as another step. Whether such a layer would form, or last at a process's temperature, isn't tested here. Each reactant and product is at its lowest found, in a cell of its own with the whole layer. But Ir(EtCp)(CO)2* was sought by landing the free molecule, so a lower form may lie behind a barrier. A path may pass through such a form, and the values still count from the given one.", "the_layer_alone_in_rev-vdW-DF2": {"copies_by_their_bonds": {"C to 1 Ir (×5)": 3}}, "search": "The learned potential PET-MAD began 18 scans and 40 guesses with the bonds half made, tried tops in 64 further arrangements of the spectators, and refined the lowest. DFT tried 2 of its lowest paths, and a lower one may exist. Moves between sites, of the spectators too, are taken to be faster than the step.", "known_errors": ["Against 15 barriers of small molecules on Ru, Rh, Ir and NiAl, derived from measurements (three are those of functionals that match molecular beams, one of them RPBE), the mean absolute error was 0.41 eV (46% of the mean size) in rev-vdW-DF2, 0.50 (55%) in r²SCAN+rVV10, 0.35 (39%) in optB88-vdW and 0.16 (18%) in RPBE. On average rev-vdW-DF2 put the 7 from the gas 0.56 eV (77%) too low, the 5 splittings on the surface 0.29 eV (31%) too low and the 3 recombinations 0.28 eV (22%) too high. In rev-vdW-DF2, 29 differences between them of over 0.2 eV (0.87 on average) were 58% off, and 86% had the right sign. So rev-vdW-DF2 missed our pass mark (0.2 eV and 25%, with differences under 50% off and 85% right in sign). RPBE met it. Trends between faces are barely tested. No measured case had a halogen, a precursor or a large ligand, or was on Mo or a silicide.", "In all 26 whole reactions that were checked against tabulated enthalpies (of metal halides, carbonyls and RuO₄), all four methods put the way from the gaseous precursor to the film too far uphill, by a mean 1.6 to 1.9 eV a molecule (47% to 57% of the mean size). Their spread doesn't show this error, and how it's shared among the steps is unknown.", "That check is of clean faces. Among spectators only two values were checked, water's binding among O on Ru and CO's barrier to burning among O on Rh (with 0.44 of a layer, against the measured 0.5), and the mean absolute error was 0.18 eV (20% of the mean size) in rev-vdW-DF2, 0.33 (37%) in r²SCAN+rVV10, 0.18 (21%) in optB88-vdW and 0.27 (30%) in RPBE. These are too few for a pass.", "A lower arrangement may exist. A fragment that is no step's reactant has seldom had such a start.", "Of 161 random states and tops on covered faces, a search twice as long from another seed found one lower by over 0.1 eV for 29 (18%), by 1.12 eV at most, and only a higher one for 25. It found one for 1 of the 2 that had none.", "In 14 random cases with no spin in the narrower cells, VASP's r²SCAN+rVV10 gave the saddles' heights over their two ends within 0.008 eV of this program's on average (1.0% of their mean size), and 0.04 eV at worst."], "outcome": "The top is a saddle that was converged on DFT's forces, with a negative curvature along its mode. DFT relaxations from its two sides gave the structures before and after it. Those could stop at 0.05 eV/Å, so either may be a shelf and no true minimum.", "top_above_the_reactants_eV": {"covered": {"rev-vdW-DF2": 0.47, "r²SCAN+rVV10": 0.54, "optB88-vdW": 0.45, "RPBE": 0.41, "range": "0.13 eV, 28% of their mean size (0.09 eV without RPBE)"}, "clean": {"rev-vdW-DF2": 0.57, "r²SCAN+rVV10": 0.61, "optB88-vdW": 0.59, "RPBE": 0.62}}, "top_above_the_free_molecule_eV": {"covered": {"rev-vdW-DF2": -2.5, "r²SCAN+rVV10": -2.98, "optB88-vdW": -2.54, "RPBE": 0.63, "range": "3.61 eV, 167% of their mean size (0.48 eV without RPBE)", "signs": "differ, but only by RPBE's"}, "clean": {"rev-vdW-DF2": -3.07, "r²SCAN+rVV10": -3.6, "optB88-vdW": -2.99, "RPBE": -0.47}}, "rise_of_the_top_from_the_clean_face_eV": {"rev-vdW-DF2": 0.56, "r²SCAN+rVV10": 0.62, "optB88-vdW": 0.45, "RPBE": 1.1, "range": "0.65 eV, 95% of their mean size (0.17 eV without RPBE)", "signs": "agree"}, "entrance": "PET-MAD pressed the molecule through the layer onto the slab and lifted it off in several ways, and DFT relaxed only the highest point of the lowest one or two, with the height of its centre held and springs that keep its bonds from stretching far, which can raise it. A point whose layer then moved by over 0.8 Å is passed over, so the easiest way in may be lower. It lay 5.0 Å from the slab, and at -0.15 eV against the free molecule in rev-vdW-DF2. So no clear barrier over the gas was seen, but the potential may hide one further in. The layer moved by up to 0.3 Å in that relaxation, so a point further in may lie higher.", "rates": {"about": "By transition-state theory, at kT/h over the highest in free energy of the top and the two sides, with no tunnelling, diffusion or count of equivalent paths. Where two fragments meet, a constant is per site, and is to be multiplied by both coverages. The adsorbate's atoms vibrate harmonically on a rigid slab, with imaginary modes and those under 50 cm⁻¹ raised to that, which understates the entropy of what is loosely bound. They leave out the layer's own vibrations and the entropy of its arrangements. The products apart have no energy here, so no rise to them is counted.", "°C": [200, 300, 400], "forward": {"rev-vdW-DF2_zero_point_change_to_the_top_eV": -0.17, "rev-vdW-DF2_prefactor_over_the_top_at_300_°C_per_s": "8.2e+12", "log10_rate_constant_per_s": {"rev-vdW-DF2": [9.6, 10.3, 10.7], "r²SCAN+rVV10": [8.9, 9.7, 10.2], "optB88-vdW": [9.9, 10.5, 11.0], "RPBE": [10.4, 10.9, 11.3], "range": [1.5, 1.2, 1.1], "range_without_RPBE": [1.0, 0.8, 0.8]}}, "from_the_gas": {"about": "Of an ideal gas that is trapped at every collision, and then either leaves or takes this step, on 15 sites a nm². It assumes a free way to where the path begins, which may be a ready hole in the layer, so the real chance may be orders of magnitude lower.", "collisions_per_site_and_s_at_10_Pa": [4400.0, 4000.0, 3700.0], "log10_chance_per_collision_if_the_way_in_is_free": {"rev-vdW-DF2": [0.0, 0.0, 0.0], "r²SCAN+rVV10": [0.0, 0.0, 0.0], "optB88-vdW": [0.0, 0.0, 0.0], "RPBE": [-12.4, -11.5, -10.8], "range": [12.4, 11.5, 10.8], "range_without_RPBE": [0.0, 0.0, 0.0]}}}, "in_rev-vdW-DF2": {"apart": {"Ir(EtCp)(CO)2*": "Ir to 3 Ir; C to 1 Ir (×5)", "H*": "H to 1 Ir"}, "along_the_path": {"before": {"eV_against_the_top_on_the_structures_mesh": -0.45, "parting_C6–H8_Å": 1.13, "bonded": "Ir to 3 Ir; C to 1 Ir (×3)"}, "top": {"eV_against_the_top_on_the_structures_mesh": 0.0, "parting_C6–H8_Å": 1.69, "bonded": "Ir to 3 Ir; H to 1 Ir; C to 1 Ir (×3)"}, "after": {"eV_against_the_top_on_the_structures_mesh": -0.04, "parting_C6–H8_Å": 2.08, "bonded": "Ir to 3 Ir; H to 1 Ir; C to 1 Ir (×3)"}}, "at_the_top": {"bonds_to_the_slab_Å": {"Ir1–Ir(s)": [2.62, 2.71, 2.72], "H8–Ir(s)": [1.68], "C10–Ir(s)": [2.15], "C12–Ir(s)": [2.17], "C20–Ir(s)": [1.98]}, "own_bonds_Å": {"C2–C6": 1.5, "C6–C9": 1.38, "C9–C10": 1.49, "C10–C12": 1.52, "Ir1–C14": 2.16, "C12–C14": 1.5, "Ir1–C16": 2.21, "C9–C16": 1.45, "C14–C16": 1.45, "Ir1–C18": 1.85, "C18–O19": 1.17, "Ir1–C20": 2.08, "C20–O21": 1.19}, "bader_charge_e": -0.42, "bader_charges_e": {"Ir1": 0.43, "C2": 0.02, "C6": -0.04, "C9": 0.0, "C10": -0.1, "C12": -0.08, "C14": -0.1, "C16": -0.1, "C18": 0.88, "O19": -1.13, "C20": 0.78, "O21": -1.13}, "work_function_eV": {"the_layer_alone": 3.85, "with_it": 4.05}, "wavenumbers_cm-1": "336i 64 76 81 90 101 111 131 141 143 198 224 230 268 311 375 391 412 422 432 447 475 492 520 539 596 600 638 692 745 799 824 843 852 892 926 953 964 968 1001 1059 1070 1159 1193 1223 1244 1307 1324 1343 1373 1434 1439 1576 1726 1923 2914 2973 2976 3016 3016 3048 3059 3076", "to_the_nearest_spectators_Å": ["H11–H(l) 1.74", "H13–H(l) 2.11", "C18–H(l) 2.34"], "structure_Å": "Ir1 0.00 0.00 1.97; C2 -2.19 3.24 3.93; H3 -1.89 3.26 4.99; H4 -2.46 2.20 3.69; H5 -3.10 3.86 3.86; C6 -1.09 3.74 3.04; H7 -1.04 4.82 2.85; H8 -1.66 3.68 1.45; C9 0.04 2.98 2.79; C10 1.20 3.38 1.95; H11 1.63 4.31 2.34; C12 2.17 2.21 1.97; H13 3.19 2.48 2.29; C14 1.56 1.18 2.87; H15 2.23 0.56 3.48; C16 0.29 1.69 3.37; H17 -0.15 1.40 4.33; C18 0.13 -1.18 3.38; O19 0.17 -1.87 4.32; C20 -2.05 -0.31 1.90; O21 -2.90 -0.27 2.73; Ir(s) -1.71 -0.77 0.00; Ir(s) 1.12 -0.81 -0.27; Ir(s) -0.30 1.55 -0.23; Ir(s) -1.67 3.89 -0.22; Ir(s) 1.04 3.89 -0.13; Ir(s) 2.43 1.57 -0.09; H(l) 3.19 5.07 2.41; H(l) 4.90 1.28 2.50; H(l) 1.04 -3.07 2.33"}}, "notes": ["In RPBE the reactant lies above the free molecule at this structure, so barriers and rates from that state mean little there."], "doubts": ["Some of these results are doubtful; see the notes after them."], "notes_on_the_results": {"doubts": ["Ir(EtCp)(CO)2* has a ring that lies on the surface, and holds its Ir by only one carbon, so it's well on the way to splitting.", "Ir(EtCp)(CO)2* on the clean face has a ring that lies on the slab, and holds its Ir by only one carbon, so it's well on the way to splitting."]}, "run_times": ["a search for a fragment's layers with the learned potential PET-MAD (262 atoms): 4,219 s on 16 vCPUs (AMD EPYC).", "anneals by molecular dynamics, and relaxations with a learned potential, and not DFT (198 atoms): 129 s on one shared H100.", "relaxations with a learned potential, and not DFT (198 atoms): 2 s on one shared H100.", "rev-vdW-DF2 relaxation of a slab in our DFT code, 4 runs (198 atoms): 288 to 540 s each on 16 vCPUs (AMD EPYC).", "a run of our DFT code that needed more memory, 2 runs (198 atoms): 354 to 375 s each on 16 vCPUs (AMD EPYC).", "rev-vdW-DF2 single point on a slab in our DFT code, with a search for lower electronic states, 3 runs (198 to 219 atoms): 757 to 1,034 s each on 32 vCPUs (AMD EPYC).", "a search for a fragment's poses with the learned potential PET-MAD (171 atoms): 3,372 s on 16 vCPUs (AMD EPYC).", "a search for a step's saddles with the learned potential PET-MAD, 2 runs (171 to 219 atoms): 1,577 to 2,061 s each on 16 vCPUs (AMD EPYC, Intel Xeon).", "a search for a fragment's poses among spectators with the learned potential PET-MAD (219 atoms): 2,446 s on 16 vCPUs (AMD EPYC).", "rev-vdW-DF2 search for a saddle and its ends in our DFT code, with the learned potential PET-MAD choosing the steps (219 atoms): 1,936 s on 16 vCPUs (AMD EPYC).", "r²SCAN+rVV10 single point on a slab in our DFT code, with a search for lower electronic states (198 atoms): 1,107 s on 16 vCPUs (AMD EPYC).", "optB88-vdW single point on a slab in our DFT code, with a search for lower electronic states (198 atoms): 340 s on 16 vCPUs (AMD EPYC).", "RPBE single point on a slab in our DFT code, with a search for lower electronic states (198 atoms): 311 s on 16 vCPUs (AMD EPYC).", "rev-vdW-DF2 single point on a slab in our DFT code, with a search for lower electronic states (198 atoms): 130 s on 16 vCPUs (AMD EPYC).", "r²SCAN+rVV10 single point on a slab in our DFT code, with a search for lower electronic states (219 atoms): 406 s on 32 vCPUs (AMD EPYC).", "optB88-vdW single point on a slab in our DFT code, with a search for lower electronic states (219 atoms): 152 s on 32 vCPUs (AMD EPYC).", "RPBE single point on a slab in our DFT code, with a search for lower electronic states (219 atoms): 193 s on 32 vCPUs (Intel Xeon).", "rev-vdW-DF2 force constants of an adsorbate by finite differences in our DFT code, 4 runs (219 atoms): 1,716 to 2,036 s each on 16 vCPUs (AMD EPYC)."]}